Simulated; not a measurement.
{"property": "binding energies and charge levels of a defect pair", "host": "bixbyite In₂O₃", "formula": "In2O3", "space_group": "Ia-3", "defect": "F on a site of O next to a vacancy of O", "symbol": "F_O–v_O", "method": "The defects' values and the gaps are calculated by DFT, and not measured. The main ones are the hybrid HSE06's, with PBE0's and r²SCAN's beside them where those were obtained. The program is the DFT code, a plane-wave PAW code, at 420 eV, with one mean-value k-point in each supercell. In every functional the cell is held at r²SCAN's lattice, and the host's sites and the distances between them are r²SCAN's. At each charge r²SCAN relaxed many starts in the small cell (sites, bonds made or broken, spins and random moves), and the best of those in the main cell. HSE06 then relaxed the best few at the charges that might be stable, with further starts where a carrier might settle on one atom. PBE0, whose gap is wider, relaxed HSE06's lowest states again. Charged cells have Kumagai and Oba's correction (Phys. Rev. B 89, 195205), by our own code, with the static permittivity. Band edges are the perfect crystal's in the same functional, a hybrid's from a coarse mesh plus r²SCAN's change to a fine one, and they aren't shifted to the measured gap. As a check of the size, r²SCAN's lowest structures were relaxed again in the large cell. There is no spin–orbit coupling, dispersion term or vibrational energy. Each run's spin is collinear and fixed. Open shells with no net spin were tried only on dangling bonds in a covalent crystal, or where some moments had turned over by themselves. Holes on separate anions were mostly tried only with parallel spins, so their net spin is undecided.", "known_error": "Against 60 measured levels of pairs, most of them in Si and none a deep one in an oxide, this method's HSE06 missed by 0.09 eV on average and by at most 0.42, so close levels or spins may be in the wrong order, and 14 of the 60 came out metastable or at or beyond a band's edge. Against 18 measured binding energies HSE06 missed by 0.21 eV on average and by at most 0.74, nearly always binding too strongly. Other functionals' values weren't checked against measurements. Levels in wide-gap oxides and nitrides are probably less sure, since they move with the share of exact exchange. The large cell moved about 95% of r²SCAN's levels and bindings by 0.09 eV or less, though it tends to move a layered host's further. Searching 61 defects again, with three times the random moves, found a lower state in HSE06 for 5 of them, by 0.2 to 0.5 eV, and at 7 of 183 stable charges.", "definitions": "The two parts are nearest neighbours of their kinds of site, and an interstitial lies beside its partner or on an atom beside it. A binding energy is the separate parts' energy less the pair's, so it's positive where they attract. At a fixed charge the parts share it in the cheapest way that their counted states allow, which may leave a hole (h⁺) or an electron (e⁻) to the crystal. At a given Fermi level each has its own stable charge, and electrons come and go at that level. A neutral defect is the lowest of its neutral state and its charged ones with their carriers given to the crystal, at the band's edge or self-trapped. Each charge has the lowest sites, shape and spin that were found for it, so a level may join states on unlike sites. Levels are thermodynamic. Stable charges, structures and unlabelled values are HSE06's. A level at or just beyond an edge is of a localised state, and may lie inside the real gap, above all where HSE06's is too narrow. Another functional's values are for the same charges, from its own valence band, and may lie outside its own gap. They're left out where no such state was obtained in it, or its lowest isn't counted. A state isn't counted if a carrier has over 30% of its weight spread on the far half of the atoms, so shallow, hydrogen-like levels are missing, and such a donor or acceptor shows as charged across the gap. Nor is one in which the host breaks down at an extreme charge, by joining its anions with more holes than the parts bring or by further atoms leaving their sites, though most that have a milder charge's shape do count, as do most pairs with v_O at +2. Such states weren't searched in full. A state's energy is its cell's less the perfect cell's, with its electrons exchanged at the valence band's top and no reservoir for its atoms. Its nearest atoms are in Å from its middle. An atom's moment is the spin in its share of the cell, which can be a neighbour's dangling bond's. A small v is a vacancy.", "band_gap_eV": {"HSE06": 2.6, "PBE0": 3.3, "r2SCAN": 1.66}, "binding_energies": {"at_fixed_charge": [{"reaction": "F_O(+1) + v_O(+2) → F_O–v_O(+3)", "binding_eV": {"HSE06": -0.66, "PBE0": -0.66, "r2SCAN": -0.67, "r2SCAN_in_the_large_cell": -0.62}}, {"reaction": "F_O(+1) + v_O(+1) → F_O–v_O(+2)", "binding_eV": {"HSE06": -0.3, "PBE0": -0.29, "r2SCAN": -0.31}}, {"reaction": "F_O(+1) + v_O(+1) + e⁻ → F_O–v_O(+1)", "binding_eV": {"HSE06": 0.04}}], "by_fermi_level_in_HSE06": [{"fermi_level": "the host's own trapped hole's", "reaction": "F_O(+1) + v_O(+2) → F_O–v_O(+3)", "binding_eV": {"HSE06": -0.66}}, {"fermi_level": "mid-gap", "reaction": "F_O(+1) + v_O(+2) → F_O–v_O(+3)", "binding_eV": {"HSE06": -0.66}}, {"fermi_level": "the conduction band's bottom", "reaction": "F_O(+1) + v_O(+1) + e⁻ → F_O–v_O(+1)", "binding_eV": {"HSE06": 0.04}}], "between_neutral_defects_in_HSE06": {"binding_eV": {"HSE06": 0.04}, "with_their_carriers_in_the_crystal": ["F_O–v_O(+1)", "F_O(+1)", "v_O(+1)"]}, "further_apart_in_r2SCAN": {"charge": 3, "about": "Some pairings beyond nearest neighbours, on the nearest pair's kinds of site, each relaxed once at its spin, with no search. A negative energy means that it's bound more strongly.", "pairings": [{"sites_apart_Å": 4.13, "energy_above_the_nearest_pair_eV": {"r2SCAN": 0.21}}, {"sites_apart_Å": 4.33, "energy_above_the_nearest_pair_eV": {"r2SCAN": 0.07}}, {"sites_apart_Å": 4.33, "energy_above_the_nearest_pair_eV": {"r2SCAN": 0.13}}, {"sites_apart_Å": 4.37, "energy_above_the_nearest_pair_eV": {"r2SCAN": 0.09}}, {"sites_apart_Å": 4.5, "energy_above_the_nearest_pair_eV": {"r2SCAN": -0.04}}, {"sites_apart_Å": 4.54, "energy_above_the_nearest_pair_eV": {"r2SCAN": -0.09}}, {"sites_apart_Å": 4.64, "energy_above_the_nearest_pair_eV": {"r2SCAN": -0.18}}, {"sites_apart_Å": 4.64, "energy_above_the_nearest_pair_eV": {"r2SCAN": -0.17}}]}}, "stable_charges_in_HSE06": [3, 2, 1], "charge_transition_levels": [{"transition": "(+3/+2)", "above_valence_band_eV": {"HSE06": 2.16, "PBE0": 2.55, "r2SCAN": 1.32}, "below_conduction_band_in_HSE06_eV": 0.44}, {"transition": "(+2/+1)", "above_valence_band_eV": {"HSE06": 2.26, "PBE0": 2.65, "r2SCAN": 1.48}, "below_conduction_band_in_HSE06_eV": 0.34}], "parts_alone": {"F_O": {"stable_charges_in_HSE06": [1], "charge_transition_levels": []}, "v_O": {"stable_charges_in_HSE06": [2, 1], "charge_transition_levels": [{"transition": "(+2/+1)", "above_valence_band_eV": {"HSE06": 2.52, "PBE0": 2.93, "r2SCAN": 1.69}, "below_conduction_band_in_HSE06_eV": 0.08}], "levels_at_or_just_beyond_an_edge_in_HSE06": [{"transition": "(+1/0)", "above_valence_band_eV": {"HSE06": 2.7, "PBE0": 3.09, "r2SCAN": 1.88}, "below_conduction_band_in_HSE06_eV": -0.09, "below_conduction_band_in_PBE0_eV": 0.21}]}}, "states": [{"method": "HSE06", "charge": 3, "stable_for_fermi_levels_eV": [0.0, 2.16], "net_spin_μB": 0, "structure": "One F lies on a 4-fold site of O, with 4 In at 2.24 to 2.44 Å and 5 O at 2.78 to 2.83 Å. A 4-fold site of O is empty, 3.30 Å from the F.", "energy_eV": {"HSE06": 319.845}, "of_which_Kumagai_Oba_correction_eV": 1.14, "nearest_atoms": ["F 1.11 -1.22 0.09", "In 0.18 -2.34 -1.61", "In 0.38 0.29 1.61", "In -2.80 0.17 -1.30", "In -2.37 2.55 1.45", "In 2.92 -2.03 1.46", "In 2.47 0.30 -1.25", "In 0.39 2.97 -0.98", "O -3.62 1.66 -0.03", "O -1.13 3.79 0.30", "O 1.44 1.53 0.32", "O -1.07 -0.59 -2.14", "O -0.77 1.71 2.61", "O 3.84 -0.74 -0.05", "O 1.66 -0.79 2.79", "O 1.62 -1.09 -2.65", "O -0.71 -3.39 -0.03"], "next_state_found": {"method": "HSE06", "higher_by_eV": {"HSE06": 0.09}, "net_spin_μB": 0, "structure": "One F lies on a 4-fold site of O, with 4 In at 2.22 to 2.38 Å and 5 O at 2.73 to 2.83 Å. A 4-fold site of O is empty, 3.80 Å from the F."}}, {"method": "HSE06", "charge": 2, "stable_for_fermi_levels_eV": [2.16, 2.26], "net_spin_μB": 1, "structure": "One F lies on a 4-fold site of O, with 4 In at 2.23 to 2.41 Å and 5 O at 2.75 to 2.82 Å. A 4-fold site of O is empty, 3.60 Å from the F. Its largest moments, in μB, are 0.17 on In.", "energy_eV": {"HSE06": 322.005}, "of_which_Kumagai_Oba_correction_eV": 0.502, "nearest_atoms": ["F -1.39 1.13 -0.17", "In 0.37 0.40 1.28", "In -2.34 0.01 -1.85", "In -2.28 2.70 1.22", "In 2.90 -2.55 1.18", "In 2.89 0.11 -1.13", "In -0.02 2.65 -1.44", "In 0.54 -2.60 -1.55", "O 1.38 1.45 -0.28", "O 1.78 -1.09 -2.46", "O 1.83 -3.77 -0.23", "O 4.07 -1.48 -0.28", "O -0.85 1.24 -2.86", "O -0.89 1.63 2.51", "O -0.82 3.86 0.15", "O -3.21 -1.03 -0.24", "O -0.77 -1.15 2.04"], "next_state_found": {"method": "HSE06", "higher_by_eV": {"HSE06": 0.04}, "net_spin_μB": 1, "structure": "One F lies on a 4-fold site of O, with 4 In at 2.23 to 2.42 Å and 5 O at 2.73 to 2.82 Å. A 4-fold site of O is empty, 3.25 Å from the F. Its largest moments, in μB, are 0.18 on In."}}, {"method": "HSE06", "charge": 1, "stable_for_fermi_levels_eV": [2.26, 2.6], "net_spin_μB": 0, "structure": "One F lies on a 4-fold site of O, with 4 In at 2.20 to 2.57 Å and 5 O at 2.73 to 2.84 Å. A 4-fold site of O is empty, 3.61 Å from the F.", "energy_eV": {"HSE06": 324.269}, "of_which_Kumagai_Oba_correction_eV": 0.115, "nearest_atoms": ["F -1.39 1.14 -0.19", "In 0.52 0.18 1.24", "In 2.80 -2.45 1.20", "In -2.33 0.00 -1.82", "In -2.25 2.67 1.24", "In 2.85 0.10 -1.07", "In 0.56 -2.56 -1.46", "In -0.01 2.64 -1.42", "O 1.80 -1.08 -2.48", "O -0.85 1.24 -2.86", "O 1.41 1.55 -0.27", "O 1.82 -3.81 -0.20", "O -0.84 1.56 2.47", "O 4.09 -1.48 -0.26", "O -0.83 3.88 0.17", "O -3.22 -1.04 -0.21", "O -0.84 -1.19 2.12"], "next_state_found": {"method": "HSE06", "higher_by_eV": {"HSE06": 0.02}, "net_spin_μB": 0, "structure": "One F lies on a 4-fold site of O, with 4 In at 2.20 to 2.55 Å and 5 O at 2.75 to 2.81 Å. A 4-fold site of O is empty, 3.32 Å from the F."}}], "search": {"charges_tried": [-1, 0, 1, 2, 3], "r2SCAN_relaxations_in_the_small_cell": 274, "r2SCAN_relaxations_in_the_main_cell": 23, "HSE06_relaxations": 9}, "host_crystal": {"lattice": "relaxed in r²SCAN", "primitive_cell_Å": ["5.0785 5.0785 5.0785", "5.0785 -5.0785 -5.0785", "-5.0785 5.0785 -5.0785"], "atoms_Å": ["In 0.0000 0.0000 0.0000", "In 0.0000 5.0785 0.0000", "In 0.0000 0.0000 -5.0785", "In 5.0785 0.0000 0.0000", "In -2.1945 5.0785 -2.5393", "In 7.2731 0.0000 -2.5393", "In 2.1945 0.0000 -2.5393", "In 2.8840 5.0785 -2.5393", "In 2.5393 2.8840 0.0000", "In 2.5393 2.1945 -5.0785", "In 7.6178 2.1945 0.0000", "In -2.5393 2.8840 -5.0785", "In 0.0000 2.5393 -7.2731", "In 5.0785 2.5393 2.1945", "In 5.0785 2.5393 -2.8840", "In 0.0000 2.5393 -2.1945", "O 0.9685 1.4232 -3.7361", "O 4.1100 3.6553 -1.3424", "O -0.9685 3.6553 -3.7361", "O 6.0471 1.4232 -1.3424", "O 0.9685 8.7339 -1.3424", "O 4.1100 -3.6553 -3.7361", "O -0.9685 6.5017 -1.3424", "O 6.0471 -1.4232 -3.7361", "O 1.3424 6.0471 -3.6553", "O 3.7361 -0.9685 -1.4232", "O 1.3424 4.1100 -1.4232", "O 3.7361 0.9685 -3.6553", "O 3.7361 6.0471 3.6553", "O 1.3424 -0.9685 -8.7339", "O 3.7361 4.1100 1.4232", "O 1.3424 0.9685 -6.5017", "O 1.4232 6.4210 0.9685", "O 3.6553 -1.3424 -6.0471", "O 3.6553 6.4210 -0.9685", "O 1.4232 -1.3424 -4.1100", "O 3.6553 3.7361 -4.1100", "O 1.4232 1.3424 -0.9685", "O 1.4232 3.7361 -6.0471", "O 3.6553 1.3424 0.9685"], "static_permittivity_in_r2SCAN_xx_yy_zz": [10.5, 10.5, 10.5], "supercells": {"small": {"atoms": 80, "nearest_image_Å": 10.2}, "main": {"atoms": 160, "nearest_image_Å": 14.4, "matrix": [[-1, 1, 0], [-1, -1, -2], [-1, -2, -1]], "k_point": [-0.02, 0.52, -0.25]}, "large": {"atoms": 320, "nearest_image_Å": 17.6}}}, "notes_on_the_results": {"notes_with_values_in_HSE06_unless_they_name_another_method": ["In HSE06 the host traps a hole by itself, 0.11 eV from the band's edge, so a further one that a defect holds no more than 0.05 eV deeper isn't counted."]}, "run_times": ["search of many r²SCAN relaxations, four at a time, in the small cell, 10 runs (79 to 80 atoms): 469 to 1,184 s each on 16 vCPUs (AMD EPYC).", "r²SCAN relaxation, in the main cell, 32 runs: 58 to 194 s each on 8 vCPUs (AMD EPYC, Intel Xeon).", "HSE06 band edges, in the primitive cell (40 atoms): 15 s on 32 vCPUs (AMD EPYC).", "r²SCAN band edges, in the primitive cell, 2 runs (40 atoms): 7 to 12 s each on 32 vCPUs (AMD EPYC).", "HSE06 relaxation, in the main cell, 10 runs: 6 to 11 s each on one H100.", "r²SCAN relaxation, in the large cell: 54 s on 32 vCPUs (AMD EPYC).", "r²SCAN relaxation, in the large cell, 3 runs: 7 to 11 s each on one H100.", "PBE0 relaxation, in the main cell, 4 runs: 6 to 10 s each on one H100.", "PBE0 band edges, in the primitive cell (40 atoms): 12 s on 32 vCPUs (AMD EPYC)."]}